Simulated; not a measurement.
{"formula": "C5H12GaN", "space_group": "P2_1/c", "property": "orbital make-up of the electronic states", "method": {"name": "r²SCAN+rVV10, with Löwdin's projections of the states", "program": "our DFT code", "known_error": "In our tests on 61 crystals, our DFT code and VASP agreed within 0.05 eV on a centre and 1 point on a share nine times in ten, but another choice of orbitals often changes a share by 10 to 60% of itself, and typically moves a centre by 0.1 eV, or by 0.3 for an early metal's d and 0.7 for a metal's p."}, "notes": ["Our DFT code projects the states on free atoms' orbitals, made orthogonal by Löwdin's method, and our own script averages over energy, so counts and shares are approximate.", "A shell's centre is the mean energy of the middle 80% of its filled states, over all its element's atoms, and its marks are the means around their 10% and 90% points. Its count includes its share of the bonds, so a formally empty shell has one too.", "What a shell has below the lowest energy that is counted, as in the 2s bands of N, O and F, is left out, so its count can be short.", "Energies are from the valence-band top, and states are counted down to −12 eV, or −17 for Ga 4s. A shell may have gaps between its marks, so its centre is a mean and needn't be a level. Weight in a distant band can pull a mark far out, and the centre too.", "The shares of the highest filled and the lowest empty state are means over any states that are degenerate with them. Those within 0.3 eV can differ, since a flatter band nearby can outweigh that state.", "The rest of the states lies in shells that aren't named, such as most elements' outer s, or in no orbital, as between the atoms.", "The remaining notes are on the crystal's structure and ground state.", "In a crystal of molecules, the gap in r²SCAN+rVV10 was typically 35 to 45% narrower than by G₀W₀ in our tests."], "structure": {"cell": {"a": 8.64, "b": 5.932, "c": 12.717, "beta": 93.25}, "sites": [["N", "4e", 0.1028, 0.0243, 0.4192], ["H", "4e", 0.061, 0.6997, 0.3581], ["H", "4e", 0.0927, 0.5919, 0.7622], ["H", "4e", 0.1561, 0.2053, 0.8196], ["H", "4e", 0.1574, 0.6606, 0.5746], ["H", "4e", 0.1701, 0.1434, 0.9559], ["H", "4e", 0.2144, 0.0985, 0.6372], ["H", "4e", 0.3183, 0.6551, 0.2813], ["H", "4e", 0.339, 0.7114, 0.4175], ["H", "4e", 0.3714, 0.0538, 0.2401], ["H", "4e", 0.407, 0.1257, 0.4787], ["H", "4e", 0.431, 0.1682, 0.8814], ["H", "4e", 0.4765, 0.0513, 0.6754], ["Ga", "4e", 0.1246, 0.5817, 0.0691], ["C", "4e", 0.1318, 0.6532, 0.8409], ["C", "4e", 0.1946, 0.2283, 0.3975], ["C", "4e", 0.3024, 0.7152, 0.8408], ["C", "4e", 0.3675, 0.178, 0.3989], ["C", "4e", 0.4004, -0.0078, 0.3203]], "relaxed_in": "r²SCAN+rVV10", "starting_structure": "a measured one from the Crystallography Open Database"}, "values": {"filled_shells": {"N 2p": {"electrons_per_atom": 3.8, "centre_eV": -3.77, "lower_mark_eV": -8.7, "upper_mark_eV": -0.5}, "H 1s": {"electrons_per_atom": 0.8, "centre_eV": -4.24, "lower_mark_eV": -9.4, "upper_mark_eV": -1.4}, "Ga 4s": {"electrons_per_atom": 0.9, "centre_eV": -5.47, "lower_mark_eV": -8.6, "upper_mark_eV": -3.2}, "Ga 4p": {"electrons_per_atom": 1.5, "centre_eV": -1.97, "lower_mark_eV": -5.3, "upper_mark_eV": -0.6}, "C 2p": {"electrons_per_atom": 3.1, "centre_eV": -4.62, "lower_mark_eV": -8.8, "upper_mark_eV": -2.0}}, "shares_within_0.3_eV_of_the_valence_band_top_percent": {"N 2p": 44, "H 1s": 25, "C 2p": 16, "Ga 4p": 12, "the rest": 2}, "shares_within_0.3_eV_of_the_conduction_band_bottom_percent": {"Ga 4p": 31, "H 1s": 23, "C 2p": 8, "Ga 4s": 6, "N 2p": 2, "the rest": 29}, "shares_of_the_highest_filled_state_percent": {"N 2p": 43, "H 1s": 26, "C 2p": 17, "Ga 4p": 12, "the rest": 2}, "shares_of_the_lowest_empty_state_percent": {"H 1s": 34, "Ga 4p": 16, "Ga 4s": 15, "C 2p": 7, "the rest": 27}}, "ground_state": {"method": "r²SCAN+rVV10", "program": "our DFT code", "energy_above_hull_meV_per_atom": 144, "magnetic_order": "none"}, "notes_on_the_results": {"notes": ["The remaining notes are on the crystal's structure and ground state.", "Its volume ends 6% smaller than in the measured structure from which it began. The calculation leaves out thermal and zero-point expansion."]}, "run_times": {"this_property": ["Our DFT code, r²SCAN+rVV10 single point with density of states (76 atoms, 45 k-points, 350-point k-mesh for the density of states): 95 s on 16 vCPUs (AMD EPYC)."]}}